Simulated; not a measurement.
{"formula": "Hg3ZrSe2Cl6", "space_group": "P-3m1", "property": "relaxed structure and formation energy", "method": {"name": "r²SCAN+rVV10", "program": "dft", "known_error": "On layered crystals in our tests, it missed measured formation enthalpies by 0.08 eV per atom and volumes by 1.9% on average. Its competing phases and elements may have used any of our builds. Put on one zero, their energies agreed within 0.13 meV per atom in nine of ten, but about one magnetic run in fifty ended in another state."}, "notes": ["A learned potential took the relaxation's first steps, and DFT finished it. No distortion of lower symmetry was looked for, except any that an order of spins or orbitals brings, so the crystal may be unstable against one.", "The values with spin–orbit coupling rest on a further run, with no atom moved. All the others leave it out.", "The hull is built from a list of measured and predicted phases of these elements, in the same method. Most of those were relaxed by a learned potential and then loosely by DFT, which in a few left the potential's cell as it was.", "In our tests the cohesive energies of 22 transition metals missed by 0.4 eV per atom on average, and a compound carries its elements' errors in proportion.", "The gap of a halide in r²SCAN+rVV10 is typically 25 to 35% too narrow, by our tests."], "caution": "Some of these results are doubtful; see the notes after them.", "values": {"formation_energy_eV_per_atom": -1.267, "energy_above_hull_meV_per_atom": 11, "cohesive_energy_eV_per_atom": 3.06, "band_gap_eV": 3.13, "gap_is_direct": false, "least_direct_gap_eV": 3.28, "density_g_per_cm3": 5.16, "volume_Å3_per_atom": 28.53, "magnetic_order": "none", "formation_energy_with_spin_orbit_eV_per_atom": -1.265, "band_gap_with_spin_orbit_eV": 3.11, "least_direct_gap_with_spin_orbit_eV": 3.26, "dimensions_of_bonding": 2, "is_polar": false, "nearest_neighbours_Å": {"Zr–Cl": 2.47, "Hg–Se": 2.52}, "neighbours": {"Hg": "2 Se at 2.52 Å (180° apart) and 4 Cl at 3.05 Å", "Zr": "6 Cl at 2.47 Å [ZrCl₆ octahedron]", "Se": "3 Hg at 2.52 Å", "Cl": "1 Zr at 2.47 Å and 2 Hg at 3.05 Å"}, "shortest_distances_of_other_pairs_Å": {"Hg–Hg": 3.79}, "lowest_mixture_of_other_formulas": [{"formula": "Hg3Se2Cl2", "space_group": "I2_13", "share_of_atoms": 0.583, "formation_energy_eV_per_atom": -0.589, "structure_is_from": "the Materials Project"}, {"formula": "ZrCl4", "space_group": "P2/c", "share_of_atoms": 0.417, "formation_energy_eV_per_atom": -2.161, "structure_is_from": "the Materials Project"}], "energy_above_that_mixture_meV_per_atom": -23}, "measured": ["Measured on Hg3Se2ZrCl6 (phase not stated): density 5.42 g/cm³ (calculated from lattice parameters, X-ray density).", "Measured on ZrHg3Se2Cl6 (P21/c): volume 27.17 Å³/atom (diffraction)."], "structure": {"cell": {"a": 7.59, "c": 6.862}, "sites": [["Hg", "3e", 0.5, 0, 0], ["Zr", "1b", 0, 0, 0.5], ["Se", "2d", "1/3", "2/3", 0.1825], ["Cl", "6i", 0.1553, 0.8447, 0.703]], "relaxed_in": "r²SCAN+rVV10", "before_relaxation": {"source": "a calculated one from the Alexandria database", "space_group": "P-3m1", "cell": {"a": 7.804, "c": 7.015}, "sites": [["Hg", "3e", 0.5, 0, 0], ["Zr", "1b", 0, 0, 0.5], ["Se", "2d", "1/3", "2/3", 0.1735], ["Cl", "6i", 0.1517, 0.8483, 0.7023]]}}, "notes_on_the_results": {"notes": ["Through its 2 Se and 4 Cl, Hg shares edges with 4 Hg, and corners with 4 Zr. Through its 6 Cl, Zr shares corners with 12 Hg.", "The strongest bonds, judged by their lengths, form layers and separate ZrCl₆ groups, and the shortest contact between those is Hg–Cl at 3.05 Å.", "The formation energy is relative to solid Hg, ω-Zr (lower in r²SCAN+rVV10 than its usual form), trigonal Se and Cl₂ molecules.", "The crystal lies 11 meV per atom above another structure of this formula, a measured one (COD 1534933) in space group P2_1/c. That structure has a formation energy of −1.277 eV per atom and 26.9 Å³ per atom, and is listed with 24 atoms in its primitive cell. On its own mesh of k-points, that structure's gap is 3.1 eV in r²SCAN+rVV10.", "No moments survive from a start with parallel spins.", "The band gap is indirect, from H to L. At their nearest, the two edges' k-points lie 0.28 Å⁻¹ apart. The least direct gap lies at a point near k = (0.46, 0.08, 0.5). Here k is in the reciprocal axes of the conventional cell."]}, "run_times": {"relaxation_and_ground_state": ["The learned potential PET-MAD, first guess at the structure, which DFT may not use (12 atoms): 11 s on 4 vCPUs (AMD EPYC).", "r²SCAN+rVV10 single point, 2 runs (12 atoms): 10 s (18 k-points) and 19 s (36 k-points, spin-polarised) on 4 vCPUs (Intel Xeon).", "r²SCAN+rVV10 relaxation (12 atoms, 36 k-points, 8 steps): 28 s on 4 vCPUs (Intel Xeon).", "r²SCAN+rVV10 relaxation (12 atoms, 150 k-points, 2 steps): 11 s on 16 vCPUs (Intel Xeon).", "r²SCAN+rVV10 single point with band energies, 2 runs (12 atoms, 36 k-points): 6 s (bands at 37 k-points) and 12 s (bands at 41 k-points) on 16 vCPUs (Intel Xeon).", "r²SCAN+rVV10 single point with band energies (12 atoms, 36 k-points, bands at 26 k-points): 31 s on 4 vCPUs (Intel Xeon).", "r²SCAN+rVV10+SOC single point with band energies (12 atoms, 18 k-points, bands at 10 k-points): 15 s on 16 vCPUs (Intel Xeon).", "Together these used 18 vCPU-minutes."]}}